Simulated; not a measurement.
{"formula": "SrPd5Ge2", "space_group": "Immm", "property": "phonon-limited electrical resistivity", "method": {"name": "Harmonic phonons and their coupling to the electrons by linear response in r²SCAN, without spin–orbit coupling, and then the Boltzmann equation, whose result our own script scales to the converged plasma energy", "program": "dft", "known_error": "In our tests it gave 0.35 to 1.6 times the measured resistivities of 37 compounds, and typically 0.85 times."}, "notes": ["The mesh of phonons stands for a supercell 12 Å wide. The electrons' smearing of 0.4 eV, with which the phonons were calculated, can hide a weak charge-density wave. For the sums over the Fermi surface, the phonons and their coupling were interpolated onto a much denser mesh.", "The resistivity that is given without an axis is the inverse of the conductivity's mean over directions, the mean free path is a mean too, and the plasma energy a root mean square.", "In our tests on 20 superconductors, λ in r²SCAN was typically 1.5 times the value inferred from experiment."], "caution": "Some of these results are doubtful; see the notes after them.", "structure": {"cell": {"a": 3.985, "b": 7.176, "c": 10.012}, "sites": [["Sr", "2a", 0, 0, 0], ["Pd", "2d", 0.5, 0, 0.5], ["Pd", "8l", 0, 0.1927, 0.3489], ["Ge", "4j", 0.5, 0, 0.2574]], "relaxed_in": "r²SCAN", "starting_structure": "a calculated one from the Alexandria database"}, "values": {"resistivity_300K_microohm_cm": 23, "resistivity_by_axis_300K_microohm_cm": {"a": 39, "b": 12, "c": 38}, "resistivity_rise_300K_percent_per_K": 0.35, "resistivity_77K_microohm_cm": 4.4, "resistivity_of_8nm_wire_along_best_of_three_axes_300K_microohm_cm": 20, "current_weighted_mean_free_path_300K_nm": 8.1, "drude_lifetime_300K_fs": 13, "electronic_thermal_conductivity_by_wiedemann_franz_300K_W_per_m_K": 32, "plasma_energy_eV": 4.1, "plasma_energy_by_axis_eV": {"a": 3.2, "b": 5.4, "c": 3.4}, "root_mean_square_fermi_speed_1e6_m_per_s": 0.54, "states_of_both_spins_at_fermi_level_per_eV_per_atom": 0.4, "electron_phonon_coupling_lambda": 0.39, "transport_electron_phonon_coupling": 0.34, "phonon_energy_below_which_half_of_the_transport_coupling_lies_meV": 10, "phonon_energy_below_which_half_of_the_resistivity_at_77K_lies_meV": 9.3}, "ground_state": {"method": "r²SCAN", "program": "dft", "energy_above_hull_meV_per_atom": 4, "magnetic_order": "none"}, "notes_on_the_results": {"notes": ["In μΩ cm, the resistivity is 1207 times the transport coupling, λ_tr, over the square of the plasma energy in eV, times 0.98 for how fully 300 K excites the phonons, and times 0.96 for the rest: the current favours the states that scatter least, and the bands change within kT of the Fermi level. The rise with temperature and the value at 77 K are by Ziman's formula, which at 77 K lay 10 to 80% above the full Boltzmann equation in our tests.", "The wire is a square one along b, the best of three directions at right angles, whose walls scatter every electron diffusely. Wires in other directions may differ: in our two tests on cubic metals, they gave up to 7% more in NiAl, and about twice as much in ReO₃.", "The mean free path isn't scaled to the converged plasma energy, and its convergence with the mesh for the Fermi surface wasn't checked. With an eighth of the points on the mesh for the Fermi surface, the resistivity comes out 1% lower, and the wire's differs by 1%. The full mesh's density of states is within 3% of the converged one. The phonons' own mesh wasn't refined. At q = (0.5, 0, 0.5) and q = (0.5, 0.5, 0) in the reciprocal axes of the cell that is given, where a distortion would double the primitive cell, the phonons are merely interpolated, so an instability there could be missed."]}, "run_times": {"this_property": ["r²SCAN single point, 2 runs (8 atoms): 5 s (72 k-points) and 24 s (640 k-points) on 4 vCPUs.", "r²SCAN relaxation (8 atoms, 288 k-points, 3 steps): 7 s on 16 vCPUs (AMD EPYC).", "r²SCAN DFPT electron–phonon coupling with its ground state, Boltzmann resistivity and Eliashberg equations (8 atoms, 324 k-points, 12-point q-mesh, 6,144-point fine k- and q-mesh): 9.8 min on 60 vCPUs (Intel Xeon).", "Together these used 9.8 vCPU-hours."]}}